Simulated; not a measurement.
{"series": "CH2CHCH2* → CH2CCH2* + H* on δ-Ni₂Si(100)", "what_changes": "the layer that covers the face", "about": "These values are gathered from the members' own records, and the series may have further members that aren't given here. A pair of members is compared in the methods that have both. The methods disagree on it if two put it in opposite orders, each by more than any stated margin, and it's otherwise too close to tell if one is within that margin. Signs are counted likewise. A percentage is null where the mean size is within the margin. Agreement between methods doesn't show that they're right.", "quantities": [{"quantity": "the top above the reactants, in eV", "methods_and_checks": ["Plane-wave PAW DFT. rev-vdW-DF2 made the structures and vibrations, from starts that learned potentials proposed, and r²SCAN+rVV10, optB88-vdW and RPBE are single points on those structures. optB88-vdW is close kin to rev-vdW-DF2, so their agreement shows little. RPBE has no dispersion, so it binds large fragments too weakly, to the slab and to each other. A star marks what is adsorbed. Energies are electronic, with no zero-point energy unless they say so. PET-MAD ran with D3 dispersion. A covered cell keeps its whole layer, and no barrier to getting through that is counted. Against 15 barriers of small molecules on Ru, Rh, Ir and NiAl, derived from measurements (three are those of functionals that match molecular beams, one of them RPBE), the mean absolute error was 0.41 eV (46% of the mean size) in rev-vdW-DF2, 0.50 (55%) in r²SCAN+rVV10, 0.35 (39%) in optB88-vdW and 0.16 (18%) in RPBE. On average rev-vdW-DF2 put the 7 from the gas 0.56 eV (77%) too low, the 5 splittings on the surface 0.29 eV (31%) too low and the 3 recombinations 0.28 eV (22%) too high. In rev-vdW-DF2, 29 differences between them of over 0.2 eV (0.87 on average) were 58% off, and 86% had the right sign. So rev-vdW-DF2 missed our pass mark (0.2 eV and 25%, with differences under 50% off and 85% right in sign). RPBE met it. Trends between faces are barely tested. No measured case had a halogen, a precursor or a large ligand, or was on Mo or a silicide. That check is of clean faces. Among spectators only two values were checked, water's binding among O on Ru and CO's barrier to burning among O on Rh (with 0.44 of a layer, against the measured 0.5), and the mean absolute error was 0.18 eV (20% of the mean size) in rev-vdW-DF2, 0.33 (37%) in r²SCAN+rVV10, 0.18 (21%) in optB88-vdW and 0.27 (30%) in RPBE. These are too few for a pass."], "members": [{"member": "none", "rev-vdW-DF2": 1.2, "r²SCAN+rVV10": 1.16, "optB88-vdW": 1.36, "RPBE": 1.43}, {"member": "Cl*, 2 in the cell, or 1.9 a nm²", "note": "Its own record lists doubts.", "rev-vdW-DF2": 1.25, "r²SCAN+rVV10": 1.28, "optB88-vdW": 1.36, "RPBE": 1.4}], "agreement": {"margin": 0.05, "all methods but RPBE": {"on_each_member's_sign": {"agree": 2, "disagree": 0}, "on_each_pair's_order": {"agree": 0, "disagree": 0, "too_close_to_tell": 1}}, "all methods": {"on_each_member's_sign": {"agree": 2, "disagree": 0}, "on_each_pair's_order": {"agree": 0, "disagree": 0, "too_close_to_tell": 1}}, "r²SCAN+rVV10 against rev-vdW-DF2": {"on_each_member's_sign": {"agree": 2, "disagree": 0}, "on_each_pair's_order": {"agree": 0, "disagree": 0, "too_close_to_tell": 1}, "mean_difference": -0.005, "mean_absolute_difference_as_percent_of_the_mean_size": 2.9, "mean_absolute_difference_in_changes_between_members_as_percent_of_their_mean_size": 140.0}, "optB88-vdW against rev-vdW-DF2": {"on_each_member's_sign": {"agree": 2, "disagree": 0}, "on_each_pair's_order": {"agree": 0, "disagree": 0, "too_close_to_tell": 1}, "mean_difference": 0.135, "mean_absolute_difference_as_percent_of_the_mean_size": 11.0, "mean_absolute_difference_in_changes_between_members_as_percent_of_their_mean_size": 100.0}, "RPBE against rev-vdW-DF2": {"on_each_member's_sign": {"agree": 2, "disagree": 0}, "on_each_pair's_order": {"agree": 0, "disagree": 0, "too_close_to_tell": 1}, "mean_difference": 0.19, "mean_absolute_difference_as_percent_of_the_mean_size": 15.5, "mean_absolute_difference_in_changes_between_members_as_percent_of_their_mean_size": 160.0}}}]}